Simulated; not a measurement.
{"formula": "Pb2WO5", "space_group": "C2/m", "property": "band gap", "method": {"name": "HSE06, without phonons or spin–orbit coupling, but for the values that name the coupling", "program": "dft", "known_error": "In our tests on 25 oxides of early transition metals to which it gave 2 to 4 eV, HSE06 missed the measured gap, mostly an edge of absorption, by 0.4 eV on average, and was usually too wide."}, "notes": ["HSE06's band edges were sought on its k-mesh, at points where the ground state's bands lie at or near their edges, and where its own levels pointed to a narrower gap. So a place that symmetry doesn't fix is usually taken from those bands, and is only rough.", "The change that spin–orbit coupling makes to the gap is from HSE06 made self-consistent with it.", "Coordinates of k are in the reciprocal axes of the conventional cell."], "structure": {"cell": {"a": 14.28, "b": 5.835, "c": 7.381, "beta": 113.32}, "sites": [["Pb", "4i", 0.0111, 0, 0.253], ["Pb", "4i", 0.3649, 0, 0.8864], ["W", "4i", 0.3315, 0, 0.3396], ["O", "4g", 0, 0.2471, 0], ["O", "4i", 0.2008, 0, 0.304], ["O", "4i", 0.411, 0, 0.599], ["O", "8j", 0.1446, 0.2568, 0.7801]], "relaxed_in": "r²SCAN", "starting_structure": "a calculated one from the Materials Project"}, "values": {"band_gap_eV": 3.99, "gap_type": "indirect", "valence_top_at": "near k = (0.1, 0.48, 0)", "conduction_bottom_at": "zone-boundary point k = (1, 0, −0.5)", "least_direct_gap_eV": 4.29, "least_direct_gap_at": "zone-boundary point k = (1, 0, −0.5)", "band_gap_with_spin_orbit_eV": 3.88, "least_direct_gap_with_spin_orbit_eV": 4.18}, "measured": ["The measured optical gap is 3.9 eV, at an unstated temperature, by ultraviolet and visible reflectance, on a powder, taken here to be of the form with space group C2/m (Jantz et al., Zeitschrift für anorganische und allgemeine Chemie, 2017).", "A measured optical gap includes the effect of vibrations, which usually narrow it, by as much as 1 eV in the widest gaps. The exciton's binding lowers it too, and only some calculations include that. It can lie above a calculated one where the gap is indirect or forbidden, or where it is read from a Tauc plot, which depends on the kind of transition that is assumed.", "Measured on Pb2WO5 (C2/c): band gap 3.4 eV (powder, UV/Vis reflectance edge)."], "ground_state": {"method": "r²SCAN", "program": "dft", "energy_above_hull_meV_per_atom": 5, "band_gap_eV": 3.36, "band_gap_with_spin_orbit_eV": 3.24, "magnetic_order": "none"}, "run_times": {"this_property": ["HSE06 single point with band energies, 2 runs (16 atoms): 17 s (30 k-points, bands at 6 k-points) and 18 s (16 k-points, bands at 4 k-points) on 16 vCPUs.", "HSE06+SOC single point with band energies (16 atoms, 16 k-points, bands at 4 k-points): 3.8 min on 16 vCPUs (Intel Xeon).", "Together these used 69 vCPU-minutes."]}}